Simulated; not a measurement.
{"formula": "Y3Ag3SnS8", "space_group": "R-3m", "property": "band gap under pressure", "method": {"name": "r²SCAN, from cells of slightly less and more volume with the shape and atoms relaxed, at 0 K", "program": "dft", "known_error": "In our tests of r²SCAN on nine mostly stiff crystals without moments, the gap's dE/d ln V was on average 1.0 eV from the measured one and its dE/dP 7 meV per GPa, though a soft crystal's error per GPa can be many times that."}, "notes": ["The slopes leave out spin–orbit coupling, which can change them.", "The remaining notes are on the crystal's structure and ground state.", "r²SCAN puts Cu's and Ag's filled d levels too high, so such a compound's gap is typically 0.6 to 1.1 eV too narrow, and can close."], "structure": {"cell": {"a": 7.89, "c": 18.86}, "sites": [["Ag", "9d", 0.5, 0, 0.5], ["Y", "9e", 0.5, 0, 0], ["Sn", "3a", 0, 0, 0], ["S", "6c", 0, 0, 0.2554], ["S", "18h", 0.1564, 0.8436, 0.0779]], "relaxed_in": "r²SCAN", "starting_structure": "a calculated one from the Alexandria database"}, "values": {"gap_slope_with_pressure_meV_per_GPa": -44.1, "gap_slope_with_log_volume_eV": 2.62, "least_direct_gap_slope_with_log_volume_eV": 2.74, "hydrostatic_bulk_modulus_GPa": 59.4}, "ground_state": {"method": "r²SCAN", "program": "dft", "energy_above_hull_meV_per_atom": 43, "band_gap_eV": 0.44, "band_gap_with_spin_orbit_eV": 0.44, "magnetic_order": "none"}, "notes_on_the_results": {"notes": ["With 2% less and more volume (steps of 0.02 in ln V), and the shape and atoms relaxed, the pressure changes by +1.24 and −1.13 GPa, which is a bulk modulus of 59.4 GPa. Each 1% of volume changes a by 0.22% and c by 0.55%.", "The r²SCAN gap changes by −53 meV when squeezed and by +52 meV when stretched, so dE/d ln V is 2.62 eV and dE/dP is −44.1 meV per GPa.", "The least direct gap changes by −56 meV when squeezed and by +54 meV when stretched, so its dE/d ln V is 2.74 eV and its dE/dP is −46.2 meV per GPa."]}, "run_times": {"this_property": ["r²SCAN relaxation in a fixed cell, 5 runs (15 atoms, 5×5×5 k-mesh): from 7 s (1 step) to 12 s (4 steps) on 16 vCPUs (AMD EPYC), summing to 49 s.", "r²SCAN single point with band energies, 3 runs (15 atoms, 4×4×4 k-mesh, bands at 14 k-points): 11 to 12 s each on 4 vCPUs (AMD EPYC), summing to 34 s.", "Together these used 15 vCPU-minutes."]}}